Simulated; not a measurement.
{"formula": "Li2PbThS4", "space_group": "P2/m", "property": "band gap", "method": {"name": "HSE06, without phonons or spin–orbit coupling, but for the values that name the coupling", "program": "dft", "known_error": "In our tests on 150 semiconductors to which it gave 1 to 4 eV, HSE06 missed the measured gap by 0.3 eV on average, and was up to about 1 eV too narrow in ionic ones."}, "notes": ["HSE06's band edges were sought on its k-mesh, at points where the ground state's bands lie at or near their edges, and where its own levels pointed to a narrower gap. So a place that symmetry doesn't fix is usually taken from those bands, and is only rough.", "The change that spin–orbit coupling makes to the gap is from HSE06 made self-consistent with it.", "Coordinates of k are in the reciprocal axes of the conventional cell."], "structure": {"cell": {"a": 6.621, "b": 4.106, "c": 7.145, "beta": 110.15}, "sites": [["Li", "1a", 0, 0, 0], ["Li", "1f", 0, 0.5, 0.5], ["Pb", "1e", 0.5, 0.5, 0], ["Th", "1g", 0.5, 0, 0.5], ["S", "2m", 0.2408, 0, 0.7291], ["S", "2n", 0.2442, 0.5, 0.263]], "relaxed_in": "r²SCAN", "starting_structure": "a calculated one from the Alexandria database"}, "values": {"band_gap_eV": 2.15, "gap_type": "indirect", "valence_top_at": "near k = (0, 0.09, 0.5)", "conduction_bottom_at": "Γ", "least_direct_gap_eV": 2.45, "least_direct_gap_at": "zone-boundary point k = (0.5, 0, −0.5)", "band_gap_with_spin_orbit_eV": 2.14, "least_direct_gap_with_spin_orbit_eV": 2.43}, "ground_state": {"method": "r²SCAN", "program": "dft", "energy_above_hull_meV_per_atom": 60, "band_gap_eV": 1.85, "band_gap_with_spin_orbit_eV": 1.83, "magnetic_order": "none"}, "run_times": {"this_property": ["HSE06 single point with band energies, 2 runs (8 atoms): 6 s (54 k-points, bands at 5 k-points) and 9 s (24 k-points, bands at 2 k-points) on 16 vCPUs.", "HSE06+SOC single point with band energies (8 atoms, 24 k-points, bands at 2 k-points): 18 s on 16 vCPUs (AMD EPYC).", "Together these used 8.8 vCPU-minutes."]}}